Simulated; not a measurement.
{"material": "amorphous SiO₂/largely crystalline HfO₂ with an oxide layer of 50% Ta and 50% Zr, at 10.9×10¹⁴ cations/cm²", "family": "thinner and thicker dipole layers between amorphous silica and largely crystalline hafnia", "design": {"dopant": "Ta", "codopant": "Zr", "share": 50, "cations": 12}, "added_cations_1e14_per_cm2": {"Ta": 5.44, "Zr": 5.44}, "method": "Learned potentials made this structure. NEP89 quenched the two films, and PET-MAD relaxed them, and then, with every mass set to 25 u, melted the middle of the stack at 5000 K, held it at 3200 K for 4.5 ps, cooled it to 1400 K in 9 ps and then to 100 K, and relaxed it. r²SCAN at 500 eV (PAW, Γ point, dipole correction) then relaxed it for up to 12 steps, towards 0.12 eV/Å. Atoms tagged 0 stayed where the potentials put them, and those tagged 2 moved as one body. The undoped stacks' and crystalline oxides' values were calculated beforehand in the DFT code, with the same PAW files. A threshold shift is the vacuum step of a blank, which is the same stack with a layer of HfO₂, less this stack's. The blank's layer has as many cations as this one. What HSE06 adds to the blank is taken from a blank with eight. No cell was tested for whether bonds still join the silica to the hafnia.", "check_against_measurements": "At this dose the method failed its check. With La, Al and Y, mean shifts from the blank were 0.37 V off, where predicting no shift gives 0.29, though the three came out in the measured order. From the stack with no layer, which wasn't the check's zero, they were 0.20 V off. The measured values were interpolated or scaled from other doses, and the other elements and quantities are unchecked at this one. Measured with Ta alone, in other stacks: about +0.1 V from a cap of unknown dose (Sato et al., VLSI Symposium 2008). No measured shift was compared for Zr.", "limits": "There is no silicon channel, gate metal or fixed charge, and the layer was put at the interface by hand. The potentials have no explicit long-range electrostatics. PET-MAD's energies favour large dipoles more than r²SCAN's do, so it probably exaggerates differences between layers. The slab's free faces can set its gap. The melt's height is fixed by an assumed volume for each oxide, which the added thickness mostly repeats.", "note": "This is one small glass. Its step scatters from glass to glass by 0.6 to 1.2 V, depending on the layer, so only the mean of many is a prediction. A state's shares are as the DFT code divides it among the atoms, and another division would give other shares.", "zero_of_the_shifts": "The blank only adds HfO₂ to HfO₂, which should shift nothing, yet its vacuum step lies 0.41 ± 0.05 V from that of the stack with no layer, for an unknown cause. So the zero of these shifts is unsure by about that much, and those from the blank were mostly more negative than the measured ones. This layer's mean shift is negative from the blank and positive from the stack with no layer, so the calculation doesn't show which way it moves a threshold.", "threshold_shift_of_all_cells_V": {"mean": -0.177, "standard_error": 0.065, "cells": 128, "mean_from_the_stack_with_no_layer": 0.232}, "r2SCAN": {"vacuum_step_hafnia_less_silica_eV": -1.338, "slab_gap_eV": 3.499, "highest_filled_state_shares": {"O": 0.94, "Si": 0.0, "Hf": 0.05, "Ta": 0.0, "Zr": 0.01}, "lowest_empty_state_shares": {"O": 0.34, "Si": 0.01, "Hf": 0.04, "Ta": 0.44, "Zr": 0.17}, "threshold_shift_V": -0.418, "largest_force_left_eV_per_angstrom": 0.111, "dopants": {"Ta": {"effective_coordination_number": 4.5, "oxygen_bond_angstrom": 1.906, "share_of_its_oxygens_on_Si": 0.38, "share_of_its_oxygens_on_Hf": 0.19}, "Zr": {"effective_coordination_number": 5.22, "oxygen_bond_angstrom": 2.068, "share_of_its_oxygens_on_Si": 0.03, "share_of_its_oxygens_on_Hf": 0.69}}, "Si_O_Si_bridges": 42, "oxygens_on_one_Si": 12, "O_O_bonds": 0}, "structure_from_the_learned_potentials": {"cell_angstrom": [10.5, 10.5, 31.0], "elements": "O O O O O O O O O Si O O Si Si O Si Si Si O O O O O O O Si O O O O O Si O O O O O O O O O O Si Si Si O Si O O O Si O O O Si Si O O Si Si Si O Si O Si Si O O Si O Si Si O Hf O O Hf Hf Hf O O Hf Hf O O O O Hf O O O O Hf Hf Hf Hf Hf O O O O Hf Hf O O O Hf O Hf O O O Hf Hf O O Hf O O Hf O Hf O O O Hf Hf O O O O O O Hf O O O O O O O O O O Ta O Ta O O O Zr O O O O O Zr O O O Ta O O Zr Ta O Zr O O O O O Ta O O O O O O Zr Ta Zr O", "tags": "011011101101010001010010001001110010000111001101111111010001000001001111211122121221111211221111112221122222122211212222221212211111221222121111111111111111111111111111111111111111111", "positions_angstrom": [[2.528, 2.356, 7.814], [3.173, 9.036, 10.281], [8.609, 10.457, 10.509], [9.384, 2.866, 5.541], [2.623, 2.504, 12.602], [2.656, 4.608, 11.184], [8.914, 1.832, 12.19], [5.701, 1.542, 8.199], [4.122, 2.362, 10.425], [1.838, 8.24, 9.867], [9.777, 0.232, 5.811], [1.51, 7.008, 10.855], [1.121, 2.605, 8.588], [9.556, 1.318, 13.599], [4.651, 5.591, 5.271], [5.046, 5.304, 8.426], [5.757, 1.38, 6.586], [9.608, 9.389, 9.837], [10.267, 6.33, 7.627], [6.169, 4.465, 13.059], [6.161, 8.542, 7.929], [0.676, 4.146, 8.431], [5.638, 9.966, 14.689], [8.3, 8.687, 6.259], [2.06, 7.514, 8.412], [2.782, 2.344, 6.195], [5.69, 8.723, 10.575], [6.246, 7.569, 5.486], [6.214, 5.723, 7.394], [7.163, 6.75, 9.701], [0.716, 9.416, 10.026], [8.478, 6.529, 10.579], [2.756, 3.814, 5.508], [6.211, 10.37, 6.112], [6.79, 1.987, 10.494], [10.495, 1.789, 7.747], [9.468, 9.701, 8.265], [2.093, 6.323, 6.102], [4.251, 1.66, 5.973], [3.988, 7.314, 12.124], [1.478, 2.369, 10.16], [8.28, 5.057, 14.62], [6.706, 8.83, 6.432], [8.045, 3.649, 6.128], [4.28, 8.736, 11.413], [5.057, 1.875, 13.692], [3.29, 5.213, 6.09], [8.15, 6.08, 12.115], [10.181, 10.301, 13.56], [4.714, 6.662, 9.244], [5.428, 0.364, 13.269], [5.627, 4.039, 9.246], [6.818, 0.264, 12.456], [9.228, 7.946, 10.482], [1.117, 7.121, 7.141], [7.762, 1.026, 11.369], [1.428, 1.684, 5.547], [7.371, 4.934, 5.299], [9.78, 4.975, 8.393], [2.722, 2.989, 11.04], [6.162, 5.963, 5.788], [6.855, 2.518, 6.151], [9.676, 9.382, 6.695], [8.59, 4.231, 7.568], [10.389, 1.69, 6.115], [5.944, 7.734, 9.321], [3.717, 4.89, 7.62], [0.492, 8.458, 6.449], [1.91, 2.082, 14.013], [9.306, 5.32, 9.897], [5.527, 2.45, 9.567], [7.299, 5.571, 13.384], [3.583, 9.09, 25.729], [7.709, 0.667, 16.406], [5.366, 5.725, 19.838], [1.802, 0.392, 19.932], [1.834, 2.689, 25.298], [1.834, 7.938, 25.296], [8.707, 6.86, 21.657], [7.086, 6.649, 25.665], [3.516, 0.24, 22.093], [3.583, 5.274, 24.198], [5.334, 7.937, 25.297], [8.876, 3.094, 19.764], [8.669, 8.608, 19.316], [3.818, 8.052, 21.803], [8.84, 5.63, 20.072], [0.087, 0.024, 24.198], [8.752, 2.518, 16.982], [1.647, 5.706, 19.98], [0.082, 3.84, 25.722], [5.333, 9.404, 23.909], [1.932, 1.589, 21.62], [7.12, 4.315, 20.133], [5.351, 6.812, 21.561], [10.059, 1.767, 18.255], [6.987, 9.572, 20.087], [3.625, 5.597, 22.11], [0.085, 6.65, 25.665], [3.585, 1.4, 25.671], [1.834, 4.153, 23.907], [9.39, 8.378, 17.381], [5.285, 1.908, 21.608], [8.836, 9.408, 23.905], [1.836, 1.427, 23.717], [8.837, 6.679, 23.71], [8.834, 2.687, 25.291], [0.085, 9.091, 25.722], [8.898, 1.745, 21.517], [7.081, 3.838, 25.718], [5.331, 1.425, 23.711], [7.085, 1.398, 25.662], [0.078, 9.504, 20.395], [1.996, 6.747, 21.638], [5.334, 6.676, 23.713], [10.085, 8.187, 21.736], [5.332, 2.688, 25.292], [8.833, 4.156, 23.903], [8.84, 1.428, 23.709], [0.083, 5.273, 24.196], [1.836, 6.675, 23.713], [7.084, 0.022, 24.196], [9.373, 0.649, 19.81], [3.584, 3.841, 25.724], [3.517, 2.753, 21.463], [7.083, 5.273, 24.196], [3.584, 0.023, 24.202], [0.08, 0.332, 22.059], [7.048, 4.681, 18.083], [7.078, 8.047, 21.568], [5.367, 8.325, 19.74], [7.009, 5.47, 21.995], [1.837, 9.402, 23.905], [8.835, 7.94, 25.293], [2.325, 9.178, 15.991], [3.584, 6.648, 25.668], [0.084, 1.399, 25.668], [5.332, 4.155, 23.902], [7.155, 2.871, 21.737], [7.084, 9.089, 25.722], [0.77, 4.626, 16.074], [1.268, 1.072, 17.267], [0.103, 5.575, 22.072], [1.785, 8.538, 20.747], [2.348, 6.194, 12.353], [10.492, 8.091, 15.413], [2.125, 9.943, 17.644], [5.447, 4.359, 15.593], [9.165, 6.486, 16.893], [7.405, 0.253, 21.757], [7.327, 3.921, 16.432], [0.594, 8.941, 18.346], [7.711, 8.917, 16.086], [3.064, 8.151, 18.592], [6.788, 0.079, 18.206], [8.323, 1.308, 14.635], [10.209, 5.948, 15.193], [4.347, 9.987, 12.458], [3.544, 5.174, 13.629], [2.154, 0.518, 14.245], [4.636, 3.773, 14.081], [5.693, 2.864, 19.722], [0.294, 2.332, 13.998], [3.61, 9.457, 20.369], [2.253, 3.759, 17.082], [0.314, 2.861, 21.43], [0.086, 4.525, 20.23], [6.269, 2.123, 16.656], [9.405, 0.034, 17.158], [0.84, 5.846, 13.448], [1.874, 8.193, 13.237], [3.839, 10.478, 18.212], [1.155, 9.335, 14.384], [3.602, 2.636, 17.677], [2.753, 3.016, 15.117], [0.895, 3.403, 18.484], [6.614, 6.969, 14.019], [3.16, 5.317, 17.445], [5.261, 0.408, 20.266], [4.34, 6.741, 18.344], [6.193, 8.257, 15.289], [5.184, 1.526, 18.327], [5.258, 7.468, 16.633]]}, "structure_after_r2SCAN": {"cell_angstrom": [10.5, 10.5, 31.0], "elements": "O O O O O O O O O Si O O Si Si O Si Si Si O O O O O O O Si O O O O O Si O O O O O O O O O O Si Si Si O Si O O O Si O O O Si Si O O Si Si Si O Si O Si Si O O Si O Si Si O Hf O O Hf Hf Hf O O Hf Hf O O O O Hf O O O O Hf Hf Hf Hf Hf O O O O Hf Hf O O O Hf O Hf O O O Hf Hf O O Hf O O Hf O Hf O O O Hf Hf O O O O O O Hf O O O O O O O O O O Ta O Ta O O O Zr O O O O O Zr O O O Ta O O Zr Ta O Zr O O O O O Ta O O O O O O Zr Ta Zr O", "tags": "011011101101010001010010001001110010000111001101111111010001000001001111211122121221111211221111112221122222122211212222221212211111221222121111111111111111111111111111111111111111111", "positions_angstrom": [[2.528, 2.356, 7.814], [3.224, 9.018, 10.299], [8.697, 10.476, 10.487], [9.384, 2.866, 5.541], [2.722, 2.468, 12.552], [2.774, 4.562, 11.106], [9.032, 1.842, 12.139], [5.701, 1.542, 8.199], [4.184, 2.296, 10.403], [1.889, 8.224, 9.872], [9.777, 0.232, 5.811], [1.597, 6.963, 10.832], [1.121, 2.605, 8.588], [9.688, 1.299, 13.536], [4.651, 5.591, 5.271], [5.046, 5.304, 8.426], [5.757, 1.38, 6.586], [9.663, 9.382, 9.828], [10.267, 6.33, 7.627], [6.333, 4.369, 12.975], [6.161, 8.542, 7.929], [0.676, 4.146, 8.431], [5.863, 9.907, 14.654], [8.3, 8.687, 6.259], [2.06, 7.514, 8.412], [2.782, 2.344, 6.195], [5.755, 8.726, 10.556], [6.246, 7.569, 5.486], [6.214, 5.723, 7.394], [7.227, 6.761, 9.678], [0.77, 9.402, 10.007], [8.537, 6.533, 10.562], [2.756, 3.814, 5.508], [6.211, 10.37, 6.112], [6.874, 2.01, 10.462], [10.495, 1.789, 7.747], [9.468, 9.701, 8.265], [2.093, 6.323, 6.102], [4.251, 1.66, 5.973], [4.115, 7.27, 12.092], [1.51, 2.351, 10.15], [8.448, 4.918, 14.541], [6.706, 8.83, 6.432], [8.045, 3.649, 6.128], [4.358, 8.713, 11.403], [5.172, 1.805, 13.645], [3.29, 5.213, 6.09], [8.268, 6.051, 12.088], [10.284, 10.269, 13.521], [4.751, 6.657, 9.261], [5.567, 0.299, 13.252], [5.633, 4.04, 9.244], [6.932, 0.251, 12.401], [9.29, 7.948, 10.494], [1.117, 7.121, 7.141], [7.856, 1.052, 11.332], [1.428, 1.684, 5.547], [7.371, 4.934, 5.299], [9.78, 4.975, 8.393], [2.792, 2.941, 10.994], [6.162, 5.963, 5.788], [6.855, 2.518, 6.151], [9.676, 9.382, 6.695], [8.59, 4.231, 7.568], [10.389, 1.69, 6.115], [5.988, 7.722, 9.314], [3.717, 4.89, 7.62], [0.492, 8.458, 6.449], [2.047, 2.011, 13.959], [9.335, 5.304, 9.896], [5.581, 2.448, 9.56], [7.454, 5.473, 13.342], [3.939, 8.822, 25.602], [7.932, 0.469, 16.293], [5.697, 5.5, 19.707], [2.184, 0.116, 19.788], [2.19, 2.421, 25.171], [2.191, 7.67, 25.169], [9.023, 6.616, 21.532], [7.442, 6.381, 25.538], [3.844, -0.041, 21.977], [3.939, 5.006, 24.071], [5.69, 7.669, 25.17], [9.194, 2.862, 19.665], [8.948, 8.414, 19.202], [4.15, 7.787, 21.664], [9.181, 5.404, 19.935], [0.444, -0.244, 24.07], [8.946, 2.303, 16.93], [1.996, 5.446, 19.85], [0.438, 3.572, 25.595], [5.689, 9.136, 23.782], [2.289, 1.32, 21.496], [7.444, 4.079, 19.998], [5.685, 6.551, 21.444], [10.303, 1.557, 18.135], [7.268, 9.347, 19.962], [3.978, 5.333, 21.982], [0.441, 6.382, 25.538], [3.941, 1.132, 25.544], [2.191, 3.885, 23.78], [9.643, 8.225, 17.274], [5.652, 1.64, 21.49], [9.192, 9.14, 23.778], [2.192, 1.159, 23.59], [9.193, 6.411, 23.584], [9.19, 2.419, 25.164], [0.441, 8.823, 25.595], [9.239, 1.516, 21.404], [7.437, 3.57, 25.591], [5.687, 1.157, 23.584], [7.441, 1.13, 25.535], [0.405, 9.255, 20.28], [2.342, 6.474, 21.515], [5.69, 6.408, 23.586], [10.375, 7.955, 21.608], [5.688, 2.42, 25.165], [9.19, 3.888, 23.776], [9.196, 1.16, 23.582], [0.44, 5.005, 24.069], [2.193, 6.407, 23.586], [7.44, -0.246, 24.069], [9.716, 0.421, 19.703], [3.94, 3.573, 25.597], [3.874, 2.474, 21.353], [7.439, 5.005, 24.069], [3.94, -0.245, 24.075], [0.441, 0.077, 21.934], [7.342, 4.447, 17.942], [7.394, 7.805, 21.431], [5.674, 8.097, 19.587], [7.349, 5.22, 21.863], [2.193, 9.134, 23.778], [9.192, 7.672, 25.166], [2.52, 9.04, 15.854], [3.94, 6.38, 25.541], [0.44, 1.131, 25.541], [5.688, 3.887, 23.775], [7.509, 2.636, 21.632], [7.441, 8.821, 25.595], [0.986, 4.5, 16.011], [1.528, 0.878, 17.171], [0.448, 5.326, 21.946], [2.094, 8.266, 20.646], [2.495, 6.126, 12.286], [10.669, 7.972, 15.314], [2.409, 9.761, 17.54], [5.629, 4.209, 15.534], [9.411, 6.33, 16.819], [7.688, 0.031, 21.628], [7.549, 3.679, 16.285], [0.867, 8.739, 18.22], [7.916, 8.733, 15.999], [3.349, 7.966, 18.475], [7.096, -0.072, 18.115], [8.452, 1.342, 14.568], [10.401, 5.801, 15.133], [4.456, 9.934, 12.472], [3.706, 5.108, 13.575], [2.278, 0.448, 14.18], [4.806, 3.703, 14.007], [6.031, 2.627, 19.63], [0.435, 2.293, 13.949], [3.919, 9.192, 20.242], [2.494, 3.605, 16.99], [0.663, 2.595, 21.296], [0.412, 4.283, 20.116], [6.464, 1.908, 16.522], [9.669, -0.148, 16.993], [1.024, 5.762, 13.389], [1.988, 8.159, 13.123], [4.168, 10.272, 17.961], [1.278, 9.26, 14.309], [3.841, 2.5, 17.64], [2.919, 2.906, 15.063], [1.137, 3.199, 18.362], [6.751, 6.845, 13.979], [3.403, 5.17, 17.312], [5.526, 0.17, 20.116], [4.609, 6.529, 18.249], [6.359, 8.153, 15.22], [5.429, 1.344, 18.207], [5.471, 7.34, 16.569]]}, "run_times": ["melt and quench of 2 cells with the learned potential PET-MAD, 64 runs (183 atoms): 2,191 to 5,471 s each on 4 vCPUs (AMD EPYC, Intel Xeon).", "r²SCAN relaxation, 128 runs (183 atoms): 156 to 1,100 s each on 16 vCPUs (AMD EPYC, Intel Xeon).", "HSE06 single point, 4 runs (183 atoms): 549 to 808 s each on 16 vCPUs (AMD EPYC)."]}